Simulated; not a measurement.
{"fragment": "SiF2CH3", "formula": "SiCH3F2", "face": "C49-TiSi₂(021)", "about": "Part of a network of reactions for the thermal atomic layer deposition of TiSi2 on itself. The slab was cut from the crystal at rev-vdW-DF2's lattice (a = 3.537, b = 13.585, c = 3.572 Å), and is 8.6 Å thick, with its lowest 56% of atoms held and Si outermost. In rev-vdW-DF2 it had the lowest surface energy, by only 0.1%, of 34 endings of 9 low-index faces that aren't polar, each in its smallest cell, at chemical potentials midway between those of the film's equilibria with its two neighbouring solids. In rev-vdW-DF2's tests of this slab with Cl, CO and an adatom, a finer k-mesh than the energies' moved an energy of adsorption by up to 0.010 eV (0.7%), a wider cell (where the site was the same) by 0.01 eV (0.8%), and more held layers by 0.04 eV (3.3%), where the percentages are of those energies' mean size. By rev-vdW-DF2's static energies this ending would take up more Si even at the film's Si-poor limit, so a lone fragment here binds to a face that would probably be partly covered. The solid TiSi2 of a cycle's reactions is the usual form, against which this one's static energy is -0.015 eV an atom in rev-vdW-DF2. The film is taken to be this form of the crystal, though it may grow in another, or be amorphous.", "method": "Plane-wave PAW DFT. rev-vdW-DF2 made the structures and vibrations, from starts that learned potentials proposed, and r²SCAN+rVV10, optB88-vdW and RPBE are single points on those structures. optB88-vdW is close kin to rev-vdW-DF2, so their agreement shows little, and RPBE has no dispersion, so it binds large fragments too weakly. A star marks what is adsorbed. Each fragment is alone in its cell on a clean face, where a film that grows is crowded and rough. Energies are electronic, with no zero-point energy unless they say so. The slab is Ti30Si60, with its lowest 50 atoms held, in a cell of 1.36 nm² by 25 Å, with a dipole correction. Its k-mesh is 2×2 shifted for structures and 3×3 for energies, which are extrapolated from a Gaussian smearing of 0.2 eV. Each energy had a search for lower electronic states. rev-vdW-DF2's also tested for a magnet, and the other methods have spin only where it found one. Free molecules and solids were relaxed in rev-vdW-DF2 too, in cells and meshes of their own, and each method has one cutoff for them and the slab. Atoms count as bonded within 1.22 times the sum of their covalent radii plus 0.1 Å, and hollows of different stacking aren't told apart. Wavenumbers are with the slab held still, so by the reduced mass the stretch of a bond to one of its atoms is too low, by up to about half where that atom is much the lighter.", "search": "The learned potential PET-MAD relaxed 112 starts, which were made by docking it at random sites. It then tried 64 changes to the lowest. Another learned potential relaxed 144 more starts. DFT relaxed 5 of the proposed structures.", "known_errors": ["Against 9 binding energies of H, O and small molecules on Ru, Rh and Ir, derived from measurements, the mean absolute error was 0.33 eV (29% of the mean size) in rev-vdW-DF2, 0.49 (43%) in r²SCAN+rVV10, 0.33 (29%) in optB88-vdW and 0.29 (25%) in RPBE. In rev-vdW-DF2, all of them were too strong. RPBE's error is mostly that of NH₃ and two alkanes, which it binds too weakly or not at all. In rev-vdW-DF2, 7 differences between them of over 0.2 eV (0.61 on average) were 25% off, and 100% had the right sign. So rev-vdW-DF2 missed our pass mark (0.2 eV and 25%, with differences under 50% off and 85% right in sign). Trends between faces are barely tested. No measured case had a halogen, a precursor or a large ligand, or was on Mo or a compound.", "A random 75 early fragments were searched again, about three times as hard and from another seed. In rev-vdW-DF2 that found a state over 0.1 eV lower (3% of a mean formation energy) in 6 of them, by at most 0.8 eV. The larger ones among them had had about 50 to 65 starts on PET-MAD, where later ones have 112."], "first_starts_that_became_something_else_on_PET-MAD": {"SiFCH3* + F*": 11, "SiCH3* + 2 F*": 1, "CH3* + SiF2*": 1}, "formation_energy_eV": {"reaction": "CH4(g) + SiH4(g) + 2 HF(g) → SiF2CH3* + 3.5 H2(g)", "rev-vdW-DF2": -3.08, "r²SCAN+rVV10": -3.32, "optB88-vdW": -3.22, "RPBE": -2.15, "range": "1.17 eV, 40% of their mean size (0.24 eV without RPBE)", "signs": "agree"}, "in_rev-vdW-DF2": {"bonded": "Si to 1 Si", "bonds_to_the_slab_Å": {"Si5–Si(s)": [2.34]}, "own_bonds_Å": {"C1–H2": 1.1, "C1–H3": 1.1, "C1–H4": 1.1, "C1–Si5": 1.85, "Si5–F6": 1.61, "Si5–F7": 1.63}, "bader_charge_e": -0.1, "bader_charges_e": {"C1": -0.75, "H2": 0.03, "H3": 0.04, "H4": 0.04, "Si5": 2.29, "F6": -0.86, "F7": -0.89}, "work_function_eV": {"clean": 4.95, "with_it": 4.77}, "largest_move_of_a_slab_atom_Å": 0.22, "wavenumbers_cm-1": "38 39 56 127 140 147 161 225 290 367 674 747 766 796 861 1238 1389 1398 2942 3023 3028", "structure_Å": "C1 0.00 0.00 2.94; H2 -0.74 -0.81 2.99; H3 0.38 0.19 3.96; H4 -0.50 0.91 2.57; Si5 1.41 -0.46 1.83; F6 2.20 -1.69 2.51; F7 2.48 0.77 1.82; Si(s) 0.93 -0.99 -0.40"}, "run_times": ["a search for a fragment's poses with the learned potential PET-MAD (97 atoms): 887 s on 16 vCPUs (Intel Xeon).", "relaxations with a learned potential, and not DFT (97 atoms): 21 s on one shared H100.", "rev-vdW-DF2 relaxation of a slab, 6 runs (90 to 97 atoms): 52 to 495 s each on 16 vCPUs (AMD EPYC, Intel Xeon).", "rev-vdW-DF2 single point on a slab, with a search for lower electronic states, 3 runs (90 to 97 atoms): 31 to 329 s each on 16 vCPUs (AMD EPYC, Intel Xeon).", "r²SCAN+rVV10 single point on a slab, with a search for lower electronic states, 2 runs (90 to 97 atoms): 119 to 371 s each on 16 vCPUs (AMD EPYC, Intel Xeon).", "optB88-vdW single point on a slab, with a search for lower electronic states, 2 runs (90 to 97 atoms): 33 to 129 s each on 16 vCPUs (AMD EPYC, Intel Xeon).", "RPBE single point on a slab, with a search for lower electronic states, 2 runs (90 to 97 atoms): 44 to 88 s each on 16 vCPUs (AMD EPYC, Intel Xeon).", "rev-vdW-DF2 force constants of an adsorbate by finite differences in the DFT code, 2 runs (97 atoms): 254 to 349 s each on 16 vCPUs (AMD EPYC)."]}